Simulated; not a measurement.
{"formula": "CH3O3PSn", "space_group": "P2_1/c", "property": "effective masses", "method": {"name": "r²SCAN+rVV10 without spin–orbit coupling or phonons, as the bare bands' conductivity masses, averaged over each edge's carriers at 300 K", "program": "The DFT code and BoltzTraP2 26.3.1", "known_error": "We have no test on bands as narrow as its holes', whose masses depend strongly on the functional, and whose real carriers often hop as small polarons, while in our tests the electrons' masses of 12 semiconductors were 8% off HSE06's."}, "notes": ["A carrier's mass is the harmonic mean over directions.", "The distance to the next band is the least at one k-point, among the states within 0.1 eV of the edge.", "Spin–orbit coupling on its heavy atoms can change the masses markedly.", "Coordinates of k are in the reciprocal axes of the conventional cell.", "The remaining notes are on the crystal's structure and ground state.", "The gap in r²SCAN+rVV10 is typically 20 to 30% too narrow, by our tests."], "structure": {"cell": {"a": 4.56, "b": 15.077, "c": 6.539, "beta": 100.24}, "sites": [["Sn", "4e", 0.0681, 0.1617, 0.2743], ["H", "4e", 0.2978, 0.5372, 0.6154], ["H", "4e", 0.366, 0.0276, 0.7013], ["H", "4e", 0.3891, 0.1047, 0.9106], ["C", "4e", 0.4882, 0.5738, 0.6996], ["P", "4e", 0.3633, 0.6581, 0.8548], ["O", "4e", 0.151, 0.7176, 0.7063], ["O", "4e", 0.2125, 0.6123, 0.0179], ["O", "4e", 0.3613, 0.212, 0.5409]], "relaxed_in": "r²SCAN+rVV10", "starting_structure": "a measured one from the Crystallography Open Database"}, "values": {"electron_mass_mₑ": 0.96, "electron_masses_by_direction_mₑ": {"at 2° from a": 0.76, "at 2° from the normal to the ab plane": 0.88, "along b": 1.5}, "electron_mass_within_layers_mₑ": 0.82, "electron_density_of_states_mass_mₑ": 0.96, "effective_density_of_conduction_states_at_300_K_per_cm3": 2.4e+19, "conduction_bottom_at": "zone-boundary point k = (0.5, 0, 0)", "distance_to_the_next_conduction_band_eV": 0.02, "hole_mass_mₑ": 3.6, "hole_masses_by_direction_mₑ": {"at 5° from the normal to the ab plane": 1.6, "at 5° from a": 9.3, "along b": 14}, "hole_mass_within_layers_mₑ": 2.7, "hole_density_of_states_mass_mₑ": 6.5, "effective_density_of_valence_states_at_300_K_per_cm3": 4.2e+20, "valence_top_at": "zone-boundary point k = (0.5, 0, 0)", "distance_to_the_next_valence_band_eV": 0.0}, "ground_state": {"method": "r²SCAN+rVV10", "program": "dft", "energy_above_hull_meV_per_atom": 0, "magnetic_order": "none"}, "run_times": {"this_property": ["r²SCAN+rVV10 single point with band energies, 7 runs (36 atoms, 20 k-points): from 8 s (bands at 1 k-point) to 46 s (bands at 320 k-points) on 16 vCPUs (AMD EPYC), summing to 3.1 min.", "BoltzTraP2, band interpolation and Boltzmann transport (36 atoms, 6 bands, 665 irreducible k-points): 18 s on 4 vCPUs (AMD EPYC).", "Together these used 50 vCPU-minutes."]}}